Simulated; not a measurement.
{"formula": "RaPb3Cl8", "space_group": "Pm-3m", "property": "refractive index and optical absorption", "method": {"name": "r²SCAN+rVV10 by independent particles, moved to HSE06's gap, without excitons, local fields, phonons or spin–orbit coupling", "program": "dft", "known_error": "In our tests on 54 crystals with direct gaps over 1.2 eV, it missed the refractive index measured below the gap by 3% on average, while Abbe numbers were about a quarter too high, and absorption near the edge was often only half the measured."}, "notes": ["If p, d or f levels of Pb form a band edge, spin–orbit coupling mixes them, which can brighten a weak or forbidden transition, though not one that parity forbids.", "The onsets share the error of HSE06's gap. In our tests on ten halides of Tl or Pb, HSE06 without spin–orbit coupling missed the measured gap by 0.3 eV on average, either way.", "In our tests on five halides of Tl or Pb, HSE06's gap with the coupling was 0.4 to 1.0 eV narrower than the measured one.", "The remaining notes are on the crystal's structure and ground state.", "Nearly all the compounds of Ra from which the hull is built are copies of like elements' compounds, so a missing competing phase is likelier than usual.", "Without spin–orbit coupling, the gap in r²SCAN+rVV10 of a halide of Tl or Pb is typically about 10% too narrow.", "With spin–orbit coupling a gap in r²SCAN+rVV10 is usually too narrow, so it needn't be nearer the real one than the gap without."], "caution": "Some of these results are doubtful; see the notes after them.", "values": {"refractive_index_at_long_wavelengths": 1.98, "electronic_permittivity": 3.93, "refractive_index_at_589_nm": 2.04, "abbe_number": 25, "onset_of_direct_absorption_at_1_per_μm_eV": 4.84, "onset_above_band_gap_eV": 0.56, "onset_of_direct_absorption_at_10_per_μm_eV": 5.11, "direct_absorption_at_589_nm_per_μm": 0, "efficiency_of_an_ideal_solar_cell_0.5_μm_thick_by_direct_absorption_percent": 0.0}, "structure": {"cell": {"a": 7.089}, "sites": [["Ra", "1a", 0, 0, 0], ["Pb", "3c", 0, 0.5, 0.5], ["Cl", "8g", 0.2582, 0.2582, 0.2582]], "relaxed_in": "r²SCAN+rVV10", "starting_structure": "a guess, made by putting other elements into another crystal's structure, with its cell estimated from like compounds, by learned potentials and a fit to DFT's volumes"}, "ground_state": {"method": "r²SCAN+rVV10", "program": "dft", "energy_above_hull_meV_per_atom": 44, "magnetic_order": "none"}, "notes_on_the_results": {"notes": ["Every transition is moved up by 0.72 eV, which makes the least direct gap 4.77 eV, as in HSE06. The band gap in HSE06 is 4.28 eV, and without phonons nothing is absorbed between the two.", "The transition across r²SCAN+rVV10's least direct gap, at X, is forbidden or nearly so: its Kane energy 2|p|²/m is under 0.01 eV. The first transition at that point whose mean Kane energy is 1 eV or more lies 0.08 eV higher.", "Up to 12 eV, the mean ε₂, smoothed by 0.1 eV, has peaks of 9.2 at 6.6 eV and 4.1 at 10.5 eV.", "Spin–orbit coupling, which is left out, narrows the least direct gap by 0.58 eV, and may move the onsets by as much."]}, "run_times": {"this_property": ["HSE06 single point with band energies (12 atoms, 3×3×3 k-mesh, bands at 3 k-points): 8 s on 16 vCPUs (AMD EPYC).", "r²SCAN+rVV10 single point with independent-particle optics, 2 runs (12 atoms, 54 k-points): 15 s (1 k-point for the optics, 36 empty bands) and 3.2 min (68 empty bands, k·p interpolation between the k-points) on 4 vCPUs (AMD EPYC).", "Together these used 16 vCPU-minutes."]}}